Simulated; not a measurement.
{"material": "amorphous Sb₂₃As₁₇P₉Se₅₁", "family": "selector and phase-change alloys", "design": {"base": "Se", "second": "P", "second_percent": 9, "third": "As", "third_percent": 17, "fourth": "Sb", "fourth_percent": 23}, "nominal_atomic_percent": {"As": 17.0, "P": 9.0, "Sb": 23.0, "Se": 51.0}, "method": "A learned potential (a NEP) cooled 6 melts of about 100 atoms (starting temperature 1200 K) at 0.7 K/ps, under 0.3 GPa, and another, PET-MAD, annealed them. r²SCAN+rVV10 then relaxed each glass's atoms and volume at 0 K. The melts were cooled under a load, which was chosen to bring six trial glasses near their measured densities. So fast a quench leaves more disorder than a real glass has, and the composition may really crystallise or unmix. VASP then calculated the cells in r²SCAN+rVV10 at one k-point, without spin. A cell counts as relaxed if no force is over 0.15 eV/Å. A learned potential proposes how the ions follow a strain or a field, and directions in which it slides are pinned. That can leave one cell's modulus a fifth too high. The moduli are Voigt's averages, an upper bound. Neighbours are counted within 0.4 Å of the sum of their covalent radii but not across four-membered rings, and their means are over the atoms. The mean bond length averages each kind of bond's median. The formation energy is from the elements' crystals and molecules, whose runs had their own cutoff and k-meshes, with no correction. The electrons' responses are plain r²SCAN's. The spectrum is of independent electrons on a finer mesh, with the empty bands raised by HSE06's shift. Tauc's line is fitted where α is 100,000 to 400,000 per cm. The index is at 1550 nm, from that spectrum alone. The index leaves out the defects' absorption, below the Tauc gap or under 0.25 eV in r²SCAN. A nearly gapless cell's index can be a fifth from the others'.", "check_against_measurements": {"summary": "Against measurements on chalcogenide films and glasses, this method's mean error, and its root-mean-square error in a change, were: density 3% low and 4% (32 cases, and 1 with no value); Young's modulus 14% low and 20% (32 cases); index 7% high and 11% (18 cases); dielectric constant κ 4% high and 24% (8 cases, and 2 with no value); Tauc gap 22% low and 29% (27 cases). Over amorphous materials of all sorts, they were 1% high and 2% for 50 bond lengths, and 1% high and 13% for 53 coordination numbers. Between like materials the Tauc gap did no better than predicting no change. There were too few cases to judge dielectric constant κ. No formation energy or thermal conductivity was compared.", "properties": {"density": {"bar": "met", "least_change_taken_as_resolved": "10%"}, "Young's modulus": {"bar": "missed, with an error in a change of 20%, against a bar of 13% and 44% for predicting no change", "least_change_taken_as_resolved": "22%"}, "refractive index": {"bar": "missed, with an error in a change of 11%, against a bar of 3.5% and 22% for predicting no change", "least_change_taken_as_resolved": "13%"}, "mean bond length": {"bar": "missed, with an error in a change of 2.7% among films, against a bar of 2% and 22% for predicting no change", "least_change_taken_as_resolved": "4%"}, "mean coordination number": {"bar": "missed, with an error in a change of 13% (15% among films), against a bar of 10% and 69% for predicting no change", "least_change_taken_as_resolved": "17%"}}, "failed": {"Tauc gap, between like materials": "an error in a change of 29%, against a bar of 9% and 24% for predicting no change"}}, "remarks": ["Tauc's line is fitted to the cells' mean r²SCAN spectrum of independent electrons, raised by that much, where α is 100,000 to 400,000 cm⁻¹."], "density_g_per_cm3": {"mean": 4.826, "standard_error": 0.038, "cells": 6}, "youngs_modulus_gpa": {"mean": 20.375, "standard_error": 1.162, "cells": 6}, "refractive_index": {"mean": 3.33, "standard_error": 0.072, "cells": 4}, "static_dielectric_constant": {"mean": 20.419, "standard_error": 1.465, "cells": 3}, "tauc_gap_ev": {"mean": 1.223, "standard_error": 0.054, "cells": 4}, "mean_coordination": {"mean": 2.58, "standard_error": 0.024, "cells": 6}, "mean_bond_length_angstrom": {"mean": 2.537, "standard_error": 0.005, "cells": 6}, "formation_energy_ev_per_atom": {"mean": -0.075, "standard_error": 0.004, "cells": 6}, "reuss_lower_bound_on_youngs_modulus_gpa": 18.255, "neighbours": {"As": {"As": {"number": 0.725, "median_distance_angstrom": 2.5}, "P": {"number": 0.422, "median_distance_angstrom": 2.387}, "Sb": {"number": 0.304, "median_distance_angstrom": 2.743}, "Se": {"number": 1.588, "median_distance_angstrom": 2.423}}, "P": {"As": {"number": 0.796, "median_distance_angstrom": 2.387}, "P": {"number": 0.815, "median_distance_angstrom": 2.218}, "Sb": {"number": 0.278, "median_distance_angstrom": 2.621}, "Se": {"number": 1.315, "median_distance_angstrom": 2.264}}, "Sb": {"As": {"number": 0.225, "median_distance_angstrom": 2.743}, "P": {"number": 0.109, "median_distance_angstrom": 2.621}, "Sb": {"number": 0.043, "median_distance_angstrom": 2.972}, "Se": {"number": 2.826, "median_distance_angstrom": 2.65}}, "Se": {"As": {"number": 0.529, "median_distance_angstrom": 2.423}, "P": {"number": 0.232, "median_distance_angstrom": 2.264}, "Sb": {"number": 1.275, "median_distance_angstrom": 2.65}}}, "spectrum": {"note": "Near and below the gap it includes the defect states that so fast a quench leaves.", "photon_energy_ev": [0.2, 0.7, 1.2, 1.7, 2.2, 2.7, 3.2, 3.7, 4.2], "epsilon_2": [0.0, 0.405, 1.184, 3.196, 6.96, 10.485, 12.341, 12.775, 12.216]}, "notes_on_the_results": {"remarks": ["Cell 3 gave no response to a field. Its gap in r²SCAN is under 0.25 eV, which is too narrow for a finite field.", "HSE06's highest filled and lowest empty levels at Γ, which may be a defect's, lie 1.24, 0.96, 0.69, 0.77 eV apart in the cells. It puts the six levels on each side of the gap 0.39 eV further apart, on average, than r²SCAN does.", "The cells' own indices are 3.238, 3.535, 3.239, 3.299, and those cells' mean density is 4.792 g/cm³."]}, "run_times": ["melt and quench on a learned NEP in LAMMPS, and an anneal on PET-MAD-S 1.6, 6 runs (98 to 102 atoms): 790 to 1,196 s each on 4 vCPUs (AMD EPYC, Intel Xeon).", "r²SCAN+rVV10 relaxation in VASP, 6 runs (98 to 102 atoms): 474 to 1,208 s each on 16 vCPUs (AMD EPYC).", "r²SCAN response to a field in VASP, 3 runs (98 to 102 atoms): 988 to 2,747 s each on 16 vCPUs (AMD EPYC, Intel Xeon).", "r²SCAN+rVV10 force constants in VASP, 3 runs (98 to 102 atoms): 450 to 647 s each on 16 vCPUs (AMD EPYC).", "r²SCAN+rVV10 elastic constants in VASP, 6 runs (98 to 102 atoms): 933 to 1,231 s each on 16 vCPUs (AMD EPYC).", "HSE06 levels in VASP, 4 runs (98 to 102 atoms): 139 to 234 s each on 16 vCPUs (AMD EPYC).", "r²SCAN optical spectrum in VASP, 4 runs (98 to 102 atoms): 468 to 942 s each on 16 vCPUs (AMD EPYC).", "r²SCAN response to a field in VASP, with no result: 127 s on 16 vCPUs (AMD EPYC)."]}